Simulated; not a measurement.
{"material": "amorphous Ge₃₅Se₆₅", "family": "infrared chalcogenide glasses", "design": {"base": "Se", "second": "Ge", "second_percent": 35, "third": null, "third_percent": 0, "fourth": null, "fourth_percent": 0}, "nominal_atomic_percent": {"Ge": 35.0, "Se": 65.0}, "method": "One cell of this glass, which learned potentials quenched from the melt and DFT then relaxed. One cell's values scatter about the glass's. The melts were cooled under a load, which was chosen to bring six trial glasses near their measured densities. So fast a quench leaves more disorder than a real glass has, and the composition may really crystallise or unmix. VASP then calculated the cells in r²SCAN+rVV10 at one k-point, without spin. A cell counts as relaxed if no force is over 0.15 eV/Å. A learned potential proposes how the ions follow a strain or a field, and directions in which it slides are pinned. That can leave one cell's modulus a fifth too high. The moduli are Voigt's averages, an upper bound. Neighbours are counted within 0.4 Å of the sum of their covalent radii but not across four-membered rings, and their means are over the atoms. The mean bond length averages each kind of bond's median. The formation energy is from the elements' crystals and molecules, whose runs had their own cutoff and k-meshes, with no correction. The electrons' responses are plain r²SCAN's. The spectrum is of independent electrons on a finer mesh, with the empty bands raised by HSE06's shift. Tauc's line is fitted where α is 100,000 to 400,000 per cm. The index is at 1550 nm, from that spectrum alone. The index leaves out the defects' absorption, below the Tauc gap or under 0.25 eV in r²SCAN. A nearly gapless cell's index can be a fifth from the others'.", "check_against_measurements": {"summary": "Against measurements on chalcogenide films and glasses, this method's mean error, and its root-mean-square error in a change, were: density 3% low and 4% (32 cases, and 1 with no value); Young's modulus 14% low and 20% (32 cases); index 7% high and 11% (18 cases); dielectric constant κ 4% high and 24% (8 cases, and 2 with no value); Tauc gap 22% low and 29% (27 cases). Over amorphous materials of all sorts, they were 1% high and 2% for 50 bond lengths, and 1% high and 13% for 53 coordination numbers. Between like materials the Tauc gap did no better than predicting no change. There were too few cases to judge dielectric constant κ. No formation energy or thermal conductivity was compared.", "properties": {"density": {"bar": "met", "least_change_taken_as_resolved": "10%"}, "Young's modulus": {"bar": "missed, with an error in a change of 20%, against a bar of 13% and 44% for predicting no change", "least_change_taken_as_resolved": "22%"}, "refractive index": {"bar": "missed, with an error in a change of 11%, against a bar of 3.5% and 22% for predicting no change", "least_change_taken_as_resolved": "13%"}, "mean bond length": {"bar": "missed, with an error in a change of 2.7% among films, against a bar of 2% and 22% for predicting no change", "least_change_taken_as_resolved": "4%"}, "mean coordination number": {"bar": "missed, with an error in a change of 13% (15% among films), against a bar of 10% and 69% for predicting no change", "least_change_taken_as_resolved": "17%"}}, "failed": {"Tauc gap, between like materials": "an error in a change of 29%, against a bar of 9% and 24% for predicting no change"}}, "atoms_in_the_cell": {"Ge": 35, "Se": 65}, "density_g_per_cm3": 4.218, "youngs_modulus_gpa": 14.802, "mean_coordination": 2.7, "mean_bond_length_angstrom": 2.385, "formation_energy_ev_per_atom": -0.205, "static_dielectric_constant": 8.361, "refractive_index": 2.53, "tauc_gap_ev": 1.461, "bulk_modulus_gpa": 10.243, "shear_modulus_gpa": 5.878, "electronic_dielectric_constant": 6.095, "hse06_gap_between_levels_at_gamma_ev": 1.29, "failures": [], "structure_from_the_learned_potential": {"cubic_cell_side_angstrom": 14.347, "positions_angstrom": {"Ge": [[3.39, 3.375, 13.827], [10.943, 7.661, 4.565], [2.693, 5.794, 5.164], [10.143, 12.805, 7.424], [9.173, 4.041, 11.868], [0.112, 1.94, 14.07], [6.444, 12.13, 13.063], [4.529, 11.337, 7.125], [7.696, 9.862, 11.563], [4.826, 0.837, 13.06], [8.46, 0.75, 12.88], [5.506, 10.041, 3.977], [2.271, 2.695, 7.143], [11.178, 2.292, 4.883], [1.447, 10.33, 8.997], [12.202, 10.355, 3.216], [11.994, 1.843, 12.228], [10.299, 1.857, 9.087], [8.193, 3.197, 3.733], [4.074, 0.326, 7.411], [9.882, 0.323, 3.822], [10.992, 7.57, 2.082], [0.101, 12.629, 0.763], [3.513, 7.193, 7.794], [0.778, 7.976, 11.548], [3.2, 6.246, 11.617], [7.805, 6.652, 3.334], [13.178, 2.311, 7.285], [8.992, 6.939, 10.069], [2.511, 11.434, 5.657], [7.455, 0.344, 6.204], [2.978, 11.452, 2.533], [10.628, 9.934, 9.788], [13.674, 11.116, 11.721], [14.051, 7.04, 3.344]], "Se": [[11.046, 7.687, 9.128], [7.21, 12.048, 10.836], [12.817, 6.354, 5.287], [7.994, 1.152, 2.579], [0.563, 11.14, 6.931], [12.831, 12.632, 13.393], [12.957, 12.679, 2.953], [12.406, 11.497, 9.73], [6.457, 4.711, 3.154], [3.793, 9.546, 8.687], [1.254, 0.302, 1.073], [8.546, 5.132, 8.632], [0.893, 5.636, 11.716], [10.973, 9.801, 1.28], [9.184, 6.328, 12.362], [0.467, 3.718, 8.269], [14.339, 9.404, 3.427], [9.037, 10.725, 8.238], [8.742, 12.96, 5.075], [4.251, 5.734, 9.517], [13.494, 1.75, 4.95], [4.644, 12.905, 8.886], [3.094, 1.983, 11.925], [8.819, 2.872, 13.906], [5.313, 11.834, 2.384], [11.104, 3.488, 6.998], [6.457, 10.359, 6.136], [14.284, 1.471, 11.739], [1.382, 6.9, 6.813], [1.746, 0.376, 6.945], [6.619, 8.558, 2.537], [1.975, 6.403, 2.967], [9.987, 9.766, 12.081], [12.505, 0.594, 8.723], [10.449, 3.92, 3.314], [10.978, 9.98, 5.202], [4.332, 2.473, 8.343], [4.841, 6.631, 5.897], [1.702, 10.862, 0.605], [4.239, 12.926, 13.376], [4.938, 2.062, 0.732], [8.893, 6.836, 5.439], [9.106, 6.389, 1.354], [3.013, 8.574, 12.042], [13.527, 9.057, 12.898], [7.893, 2.676, 6.042], [7.576, 3.571, 10.145], [3.079, 9.528, 4.154], [2.588, 3.446, 4.926], [0.179, 8.393, 9.291], [8.021, 13.341, 0.064], [10.935, 13.477, 2.005], [11.402, 3.761, 10.947], [10.384, 0.138, 11.567], [12.914, 6.37, 1.378], [1.978, 13.055, 3.987], [4.602, 5.33, 13.29], [5.252, 14.227, 5.401], [7.039, 8.272, 9.955], [6.5, 9.837, 13.618], [1.486, 11.774, 10.896], [8.241, 14.251, 8.37], [12.168, 2.312, 0.197], [1.33, 3.793, 0.572], [6.576, 1.009, 11.451]]}}, "structure_relaxed_by_dft": {"cubic_cell_side_angstrom": 14.457, "positions_angstrom": {"Ge": [[3.055, 3.268, 13.742], [11.148, 7.493, 4.76], [2.646, 5.819, 5.065], [10.019, 13.368, 8.011], [9.105, 4.065, 12.04], [14.405, 1.517, 14.072], [6.362, 12.273, 13.211], [4.547, 11.212, 7.03], [7.694, 10.045, 11.661], [4.676, 0.802, 13.082], [8.366, 0.74, 12.967], [5.55, 9.924, 3.955], [2.655, 2.64, 7.063], [11.254, 2.43, 5.479], [1.439, 10.374, 8.926], [12.305, 10.499, 3.989], [11.804, 1.703, 12.328], [10.62, 2.669, 8.088], [8.458, 3.161, 3.725], [4.275, 0.132, 7.156], [10.377, 0.51, 4.063], [11.13, 7.9, 2.303], [14.345, 12.322, 1.015], [3.45, 7.165, 7.751], [0.646, 7.978, 11.381], [3.067, 6.193, 11.505], [7.973, 6.592, 3.335], [13.65, 2.939, 7.494], [8.915, 7.029, 10.228], [2.614, 11.449, 5.51], [7.568, 0.398, 6.192], [3.023, 11.301, 2.325], [10.593, 10.147, 9.883], [13.725, 11.202, 11.692], [14.202, 7.223, 3.295]], "Se": [[10.917, 7.859, 9.238], [7.14, 12.239, 10.973], [13.088, 6.125, 5.12], [8.462, 1.052, 2.664], [0.697, 11.349, 6.885], [12.909, 12.506, 13.407], [12.804, 12.739, 4.576], [12.484, 11.567, 9.675], [6.748, 4.619, 2.903], [3.762, 9.515, 8.667], [1.301, 14.373, 0.65], [8.519, 5.161, 8.824], [0.745, 5.63, 11.534], [10.968, 10.263, 2.031], [9.06, 6.397, 12.517], [1.212, 3.638, 8.572], [0.004, 9.58, 3.567], [9.014, 11.09, 8.422], [9.212, 13.26, 5.427], [4.27, 5.733, 9.464], [13.674, 2.382, 5.154], [4.659, 12.833, 8.715], [2.942, 1.841, 11.841], [8.702, 2.84, 14.046], [5.385, 11.644, 2.296], [12.135, 4.697, 7.889], [6.537, 10.334, 6.079], [14.048, 1.326, 11.694], [1.316, 6.89, 6.752], [1.975, 0.383, 6.664], [6.669, 8.433, 2.548], [1.939, 6.39, 2.847], [9.99, 10.009, 12.186], [12.605, 1.123, 8.55], [10.669, 3.964, 3.645], [11.294, 9.561, 5.904], [4.751, 2.218, 8.143], [4.796, 6.64, 5.867], [1.873, 10.705, 0.44], [4.129, 12.999, 13.523], [4.67, 2.099, 0.605], [8.992, 6.743, 5.478], [9.357, 6.655, 1.409], [2.906, 8.532, 11.872], [13.562, 9.067, 12.75], [7.867, 2.75, 5.992], [7.445, 3.706, 10.345], [3.139, 9.468, 4.125], [2.731, 3.48, 4.838], [0.099, 8.463, 9.106], [7.805, 13.578, 0.151], [11.952, 13.797, 2.65], [11.316, 3.754, 11.257], [10.208, 0.026, 11.646], [12.999, 6.844, 1.286], [2.132, 12.992, 3.778], [4.335, 5.214, 13.229], [5.5, 14.197, 5.173], [7.011, 8.434, 10.069], [6.522, 9.963, 13.726], [1.488, 11.741, 10.858], [7.858, 0.154, 8.475], [12.108, 1.824, 0.24], [0.948, 3.633, 0.245], [6.474, 1.029, 11.533]]}}, "run_times": ["melt and quench on a learned NEP in LAMMPS, and an anneal on PET-MAD-S 1.6, 6 runs (100 atoms): 713 to 1,383 s each on 4 vCPUs (AMD EPYC, Intel Xeon).", "r²SCAN+rVV10 relaxation in VASP, 6 runs (100 atoms): 389 to 2,825 s each on 16 vCPUs (AMD EPYC, Intel Xeon).", "r²SCAN response to a field in VASP, 4 runs (100 atoms): 1,396 to 2,297 s each on 16 vCPUs (AMD EPYC).", "r²SCAN+rVV10 force constants in VASP, 4 runs (100 atoms): 418 to 488 s each on 16 vCPUs (AMD EPYC, Intel Xeon).", "r²SCAN+rVV10 elastic constants in VASP, 6 runs (100 atoms): 781 to 1,011 s each on 16 vCPUs (AMD EPYC, Intel Xeon).", "HSE06 levels in VASP, 4 runs (100 atoms): 139 to 210 s each on 16 vCPUs (AMD EPYC, Intel Xeon).", "r²SCAN optical spectrum in VASP, 4 runs (100 atoms): 366 to 671 s each on 16 vCPUs (AMD EPYC, Intel Xeon)."]}